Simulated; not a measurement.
{"formula": "LiSr3BiO6", "space_group": "C2/c", "property": "effective masses", "method": {"name": "r²SCAN without spin–orbit coupling or phonons, as the bare bands' conductivity masses, averaged over each edge's carriers at 300 K", "program": "The DFT code and BoltzTraP2 26.3.1", "known_error": "In our tests against HSE06 with spin–orbit coupling, r²SCAN's mean masses were 8% off for the electrons of 12 semiconductors and 13% off for the holes of nine, which were mostly too light."}, "notes": ["A carrier's mass is the harmonic mean over directions.", "The distance to the next band is the least at one k-point, among the states within 0.1 eV of the edge.", "Spin–orbit coupling on its heavy atoms can change the masses markedly.", "Coordinates of k are in the reciprocal axes of the conventional cell.", "The remaining notes are on the crystal's structure and ground state.", "The gap in r²SCAN is typically 20 to 30% too narrow, by our tests."], "structure": {"cell": {"a": 9.538, "b": 9.969, "c": 6.882, "beta": 93.45}, "sites": [["Li", "4e", 0, 0.7302, 0.25], ["Sr", "4e", 0, 0.0993, 0.25], ["Sr", "8f", 0.1768, 0.4245, 0.3969], ["Bi", "4c", 0.25, 0.25, 0], ["O", "8f", 0.0623, 0.3537, 0.0424], ["O", "8f", 0.1337, 0.0768, 0.9252], ["O", "8f", 0.2326, 0.3118, 0.7083]], "relaxed_in": "r²SCAN", "starting_structure": "a calculated one from the Materials Project"}, "values": {"electron_mass_mₑ": 0.54, "electron_masses_by_direction_mₑ": {"along b": 0.52, "at 2° from c": 0.55, "at 2° from the normal to the bc plane": 0.57}, "electron_density_of_states_mass_mₑ": 0.52, "effective_density_of_conduction_states_at_300_K_per_cm3": 9.5e+18, "conduction_bottom_at": "Γ", "distance_to_the_next_conduction_band_eV": 0.68, "hole_mass_mₑ": 2.8, "hole_masses_by_direction_mₑ": {"along [101]": 1.9, "along b": 2.6, "at 18° from [10−1]": 5.6}, "hole_density_of_states_mass_mₑ": 3.2, "effective_density_of_valence_states_at_300_K_per_cm3": 1.4e+20, "valence_top_at": "zone-boundary point k = (0, 1, 0)", "distance_to_the_next_valence_band_eV": 0.03}, "ground_state": {"method": "r²SCAN", "program": "dft", "energy_above_hull_meV_per_atom": 0, "magnetic_order": "none"}, "notes_on_the_results": {"notes": ["The remaining notes are on the crystal's structure and ground state.", "The crystal's relaxation began in space group Cc with 22 atoms in the primitive cell, and ended within 0.03 Å of the higher symmetry of space group C2/c."]}, "run_times": {"this_property": ["r²SCAN single point with band energies, 5 runs (22 atoms, 30 k-points): from 25 s (bands at 55 k-points) to 2.4 min (bands at 320 k-points) on 16 vCPUs, summing to 6.7 min.", "BoltzTraP2, band interpolation and Boltzmann transport (22 atoms, 11 bands, 572 irreducible k-points): 8 s on 4 vCPUs (Intel Xeon).", "Together these used 1.8 vCPU-hours."]}}